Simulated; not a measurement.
{"formula": "Cs2BrClF8", "space_group": "Immm", "property": "electric field gradients and quadrupole couplings", "method": {"name": "r²SCAN", "program": "dft", "known_error": "In our tests on 74 crystals, 83 quadrupole couplings of various elements lay typically 10% from the measured ones, and within 25% four times in five, though small ones can be far off."}, "notes": ["The gradients are for atoms at rest. Vzz is the tensor's principal value of largest size. A coupling is the size of eQVzz/h, for the isotope's tabulated quadrupole moment Q (Stone, IAEA, INDC(NDS)-0833, 2021). A site's number counts its element's sites in the structure's order.", "The remaining notes are on the crystal's structure and ground state.", "The gap of a halide in r²SCAN is typically 25 to 35% too narrow, by our tests."], "values": {"sites": {"Cs": {"Vzz_1e21_V_per_m2": -4.09, "asymmetry": 0.69, "isotope": "133Cs", "quadrupole_coupling_size_MHz": 0.339, "highest_NQR_line_MHz": 0.069}, "Br": {"Vzz_1e21_V_per_m2": -156, "asymmetry": 0.01, "isotope": "79Br", "quadrupole_coupling_size_MHz": 1165, "highest_NQR_line_MHz": 582}, "Cl": {"Vzz_1e21_V_per_m2": -75.4, "asymmetry": 0.0, "Vzz_axis": "along a", "isotope": "35Cl", "quadrupole_coupling_size_MHz": 149, "highest_NQR_line_MHz": 74.5}, "F1": {"Vzz_1e21_V_per_m2": 20.3, "asymmetry": 0.27}, "F2": {"Vzz_1e21_V_per_m2": 19.6, "asymmetry": 0.17}, "F3": {"Vzz_1e21_V_per_m2": 23.8, "asymmetry": 0.09}}}, "structure": {"cell": {"a": 5.525, "b": 6.833, "c": 12.156}, "sites": [["Cs", "4i", 0, 0, 0.2839], ["Br", "2b", 0, 0.5, 0.5], ["Cl", "2d", 0.5, 0, 0.5], ["F", "4h", 0, 0.2215, 0.5], ["F", "4j", 0.5, 0, 0.1584], ["F", "8l", 0, 0.3138, 0.1069]], "relaxed_in": "r²SCAN", "starting_structure": "a calculated one, made by putting other elements into a structure from the Materials Project or the Crystallography Open Database and relaxing it with the learned potential PET-OMat"}, "ground_state": {"method": "r²SCAN", "program": "dft", "energy_above_hull_meV_per_atom": 23, "magnetic_order": "none"}, "notes_on_the_results": {"notes": ["By Löwdin's projections, Cl's p orbital along the axis of Vzz holds 1.97 electrons, and the two across it 0.90 each on average. These counts move charge from anions to cations, so they compare only between sites with like neighbours, and to about 0.03 electron. In our tests such counts followed large changes of a gradient, but not always those of about 10%."]}, "run_times": {"this_property": ["r²SCAN single point with electric field gradients (12 atoms, 160 k-points): 16 s on 4 vCPUs (Intel Xeon).", "r²SCAN single point (12 atoms, 160 k-points): 24 s on 4 vCPUs (Intel Xeon).", "Together these used 2.7 vCPU-minutes."]}}